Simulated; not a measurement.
{"formula": "C14H11KO4", "space_group": "C2/c", "property": "Bader charges", "method": {"name": "r²SCAN+rVV10, with Bader's analysis of the density", "program": "our DFT code", "known_error": "In our tests on over 100 crystals, our DFT code's and VASP's mean charges of an element differed by 0.01 e in the median, and by about 0.3 e at most, in perchlorates, where our DFT code's match a calculation with all the electrons."}, "notes": ["Sites are numbered by element in the order of the structure's list, and are given only where an element's atoms differ by 0.05 e or more.", "A Bader charge is not an oxidation state: in a salt it's usually smaller, and in an alloy it also counts how the atoms share the space.", "Our own script averages the atoms' charges, and gives any maximum of the density on a bond between two like atoms of a non-metal or metalloid to those atoms.", "The remaining notes are on the crystal's structure and ground state.", "The gap in r²SCAN+rVV10 is typically 20 to 30% too narrow, by our tests."], "values": {"mean_charges_e": {"K": 0.9, "H": 0.11, "C": 0.21, "O": -1.28}, "charges_of_unlike_sites_e": {"H1": 0.65, "H2": 0.1, "H3": 0.08, "H4": 0.04, "H5": 0.04, "H6": 0.04, "C1": 1.68, "C2": -0.02, "C3": -0.03, "C4": -0.04, "C5": -0.04, "C6": -0.03, "C7": -0.05}, "mean_basin_volumes_Å3": {"K": 20.2, "H": 5.9, "C": 10.0, "O": 17.5}}, "structure": {"cell": {"a": 29.239, "b": 3.704, "c": 11.018, "beta": 96.48}, "sites": [["K", "4e", 0, 0.3243, 0.25], ["H", "4a", 0, 0, 0], ["H", "8f", 0.104, -0.0127, 0.2157], ["H", "8f", 0.1348, 0.4371, 0.8763], ["H", "8f", 0.1847, 0.0765, 0.3029], ["H", "8f", 0.2163, 0.4688, 0.464], ["H", "8f", 0.2411, 0.3464, 0.1772], ["C", "8f", 0.0667, 0.1448, 0.9835], ["C", "8f", 0.1147, 0.2063, 0.0401], ["C", "8f", 0.1285, 0.1076, 0.1609], ["C", "8f", 0.1464, 0.3594, 0.9696], ["C", "8f", 0.174, 0.158, 0.2095], ["C", "8f", 0.1917, 0.4108, 0.0187], ["C", "8f", 0.2056, 0.3086, 0.1387], ["O", "8f", 0.0379, 0.0268, 0.0556], ["O", "8f", 0.0557, 0.2024, 0.8729]], "relaxed_in": "r²SCAN+rVV10", "starting_structure": "a measured one from the Crystallography Open Database"}, "ground_state": {"method": "r²SCAN+rVV10", "program": "our DFT code", "energy_above_hull_meV_per_atom": 145, "magnetic_order": "none"}, "notes_on_the_results": {"notes": ["The remaining notes are on the crystal's structure and ground state.", "Its volume ends 5% smaller than in the measured structure from which it began. The calculation leaves out thermal and zero-point expansion."]}, "run_times": {"this_property": ["Our DFT code, r²SCAN+rVV10 single point with Bader charges (60 atoms, 80 k-points): 28 s on 16 vCPUs (AMD EPYC)."]}}